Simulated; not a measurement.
{"formula": "ZrS3", "space_group": "P2_1/m", "property": "phonon spectrum", "method": {"name": "harmonic phonons by finite displacements in r²SCAN+rVV10", "program": "The DFT code for the forces and phonopy 4.13 for the interpolation, with our own scripts for the force constants and sums", "known_error": "In our tests of r²SCAN on insulators without moments, the highest optical frequency at Γ, without any longitudinal shift, was typically 1.3% from the measured one (91 crystals) and the entropy at 298 K 1.2% (62), with nine in ten within about 6 and 4%, but one soft polar mode was 30% too low."}, "notes": ["The force constants are from frozen waves at 8 distinct wavevectors, on a superlattice that is at least 7 Å across.", "The LO–TO splitting is from Born charges and ε∞ found by perturbation theory with r²SCAN.", "The sums over the modes are given whether or not the crystal survives to each temperature, and leave out anharmonicity and thermal expansion.", "An instability between the calculated wavevectors could be missed, as could a weak one to a uniform strain.", "The Debye temperature is that of a Debye spectrum with the same mean frequency, and can lie far from the usual one, which rests on the sound waves.", "The dispersion's lines are in the reciprocal axes of the conventional cell, and run from Γ up to the wave that doubles the primitive cell. A point with * is interpolated, which is least sure for the lowest branches, and can make a real mode imaginary. At ζ = 0 the longitudinal modes have their shift for that direction. On a superlattice under 10 Å across, a low mode with * can be off by half or more, as one was in our test of HfVGe.", "Wavevectors q are in the reciprocal axes of the conventional cell.", "The remaining notes are on the crystal's structure and ground state.", "The gap in r²SCAN+rVV10 is typically 20 to 30% too narrow, by our tests."], "caution": "Some of these results are doubtful; see the notes after them.", "structure": {"cell": {"a": 5.147, "b": 3.637, "c": 9.014, "beta": 97.38}, "sites": [["Zr", "2e", 0.2153, 0.25, 0.3453], ["S", "2e", 0.0274, 0.25, 0.8284], ["S", "2e", 0.626, 0.25, 0.8316], ["S", "2e", 0.7375, 0.25, 0.4456]], "relaxed_in": "r²SCAN+rVV10", "starting_structure": "a calculated one from the Materials Project"}, "values": {"has_imaginary_modes": false, "highest_frequency_cm-1": 544, "optical_frequencies_at_gamma_cm-1": [83, 97, 99, 120, 137, 143, 150, 218, 234, 236, 238, 243, 273, 276, 284, 298, 318, 323, 349, 534, 538], "frequencies_at_zone_boundary_cm-1": {"q = (0, 0, 1/2)": [21, 29, 48, 75, 92, 108, 117, 138, 138, 141, 220, 234, 236, 237, 243, 272, 280, 285, 299, 317, 323, 361, 537, 538], "q = (1/2, 0, 0)": [72, 77, 80, 90, 137, 137, 148, 153, 160, 161, 223, 223, 237, 237, 263, 265, 276, 282, 312, 314, 335, 337, 540, 544], "q = (1/2, 0, 1/2)": [73, 76, 80, 86, 139, 143, 148, 151, 160, 161, 223, 224, 237, 237, 264, 268, 274, 276, 313, 314, 335, 337, 540, 544], "q = (0, 1/2, 0)": [85, 85, 112, 112, 122, 122, 183, 183, 228, 228, 244, 244, 256, 256, 269, 269, 290, 290, 301, 301, 321, 321, 527, 527], "q = (0, 1/2, 1/2)": [85, 85, 113, 113, 122, 122, 181, 181, 229, 229, 244, 244, 256, 256, 270, 270, 290, 290, 301, 301, 321, 321, 527, 527], "q = (1/2, 1/2, 1/2)": [116, 116, 145, 145, 149, 149, 184, 184, 232, 232, 247, 247, 262, 262, 267, 267, 274, 274, 313, 313, 325, 325, 534, 534], "q = (1/2, 1/2, 0)": [116, 116, 145, 145, 151, 151, 182, 182, 232, 232, 248, 248, 263, 263, 266, 266, 274, 274, 313, 313, 325, 325, 534, 534]}, "dispersion_cm-1": {"(ζ, 0, 0)": {"ζ = 0": [0, 0, 0, 83, 97, 100, 120, 137, 143, 150, 218, 234, 238, 243, 243, 273, 276, 284, 318, 323, 325, 349, 534, 538], "ζ = 1/8*": [18, 22, 44, 94, 95, 106, 125, 141, 146, 148, 219, 233, 238, 242, 245, 272, 280, 283, 318, 318, 325, 350, 535, 538], "ζ = 1/4*": [41, 43, 79, 90, 114, 121, 135, 145, 149, 152, 219, 230, 237, 241, 249, 272, 282, 288, 307, 319, 326, 348, 537, 541], "ζ = 3/8*": [61, 64, 84, 94, 131, 133, 144, 150, 157, 158, 221, 227, 237, 239, 255, 270, 279, 286, 306, 318, 330, 343, 539, 543], "ζ = 1/2": [72, 77, 80, 90, 137, 137, 148, 153, 160, 161, 223, 223, 237, 237, 263, 265, 276, 282, 312, 314, 335, 337, 540, 544]}, "(0, ζ, 0)": {"ζ = 0": [0, 0, 0, 83, 97, 99, 120, 137, 143, 150, 218, 234, 236, 238, 273, 276, 284, 298, 318, 323, 329, 349, 534, 538], "ζ = 1/8*": [27, 33, 81, 82, 97, 113, 121, 145, 161, 163, 227, 236, 241, 249, 269, 277, 279, 295, 311, 322, 333, 343, 532, 536], "ζ = 1/4*": [62, 67, 84, 95, 113, 130, 153, 158, 193, 200, 241, 242, 250, 256, 264, 266, 281, 288, 302, 318, 330, 334, 530, 532], "ζ = 3/8*": [84, 86, 96, 104, 121, 122, 175, 185, 218, 228, 241, 248, 250, 256, 263, 268, 285, 290, 295, 311, 322, 328, 528, 529], "ζ = 1/2": [85, 85, 112, 112, 122, 122, 183, 183, 228, 228, 244, 244, 256, 256, 269, 269, 290, 290, 301, 301, 321, 321, 527, 527]}, "(0, 0, ζ)": {"ζ = 0": [0, 0, 0, 83, 97, 99, 120, 137, 143, 150, 218, 234, 236, 238, 243, 273, 279, 284, 298, 318, 323, 361, 537, 538], "ζ = 1/8*": [8, 11, 17, 82, 96, 101, 119, 137, 143, 148, 219, 234, 236, 238, 243, 273, 279, 284, 298, 318, 323, 361, 537, 538], "ζ = 1/4*": [15, 20, 32, 79, 95, 103, 119, 138, 142, 144, 219, 234, 237, 237, 243, 273, 280, 284, 299, 317, 323, 361, 537, 538], "ζ = 3/8*": [20, 27, 43, 76, 93, 106, 117, 138, 140, 142, 220, 234, 236, 237, 243, 272, 280, 285, 299, 317, 323, 361, 537, 538], "ζ = 1/2": [21, 29, 48, 75, 92, 108, 117, 138, 138, 141, 220, 234, 236, 237, 243, 272, 280, 285, 299, 317, 323, 361, 537, 538]}}, "density_of_states": {"bin_width_cm-1": 40, "percent_of_modes": [1, 3, 12, 14, 7, 11, 23, 12, 8, 0, 0, 0, 0, 8]}, "mean_frequency_cm-1": 240, "mean_frequency_by_element_cm-1": {"Zr": 191, "S": 257}, "debye_temperature_of_the_mean_frequency_K": 461, "widest_gap_cm-1": 166, "branch_groups": [{"branches": 22, "range_cm-1": [0, 361], "kinetic_energy_percent": {"S": 73, "Zr": 27}}, {"branches": 2, "range_cm-1": [527, 544], "kinetic_energy_percent": {"S": 99}}], "zero_point_energy_meV_per_atom": 44.7, "vibrational_free_energy_meV_per_atom": {"50 K": 44, "100 K": 42, "200 K": 29, "298 K": 6, "600 K": -103, "1000 K": -307}, "vibrational_entropy_J_per_K_mol_atoms": {"50 K": 1.8, "100 K": 7.1, "200 K": 17.9, "298 K": 26.2, "600 K": 42.4, "1000 K": 54.9}, "isochoric_heat_capacity_J_per_K_mol_atoms": {"50 K": 4.2, "100 K": 11.5, "200 K": 19.2, "298 K": 22.0, "600 K": 24.1, "1000 K": 24.6}, "isochoric_specific_heat_at_298_K_J_per_g_K": 0.469, "mean_on_site_force_constant_N_per_m": {"Zr": 238, "S": 153}, "rms_displacement_along_one_axis_at_298_K_Å": {"Zr": 0.079, "S": 0.096}, "rms_displacement_along_one_axis_at_0_K_Å": {"Zr": 0.036, "S": 0.052}, "rms_displacement_by_axis_at_298_K_Å": {"Zr": {"a": 0.083, "b": 0.066, "c": 0.086}, "S": {"a": 0.094, "b": 0.094, "c": 0.101}}}, "measured": ["Measured: highest zone-centre phonon 527 cm⁻¹ (298 K, Ag mode, Raman).", "Measured: highest zone-centre phonon 525 cm⁻¹ (Raman).", "Measured: highest zone-centre phonon 529 cm⁻¹ (298 K, Ag mode, Raman)."], "ground_state": {"method": "r²SCAN+rVV10", "program": "dft", "energy_above_hull_meV_per_atom": 0, "magnetic_order": "none"}, "notes_on_the_results": {"notes": ["The optical frequencies at Γ are without the shift of the longitudinal modes, which takes none above the highest.", "The zone's boundary is listed only where a wave doubles the cell. The softest mode there has 51% of its kinetic energy on Zr and 49% on S, and moves the atoms mostly along a.", "The displacements are rough, since they rest on long waves that slide layers, chains or molecules past one another."]}, "run_times": {"this_property": ["r²SCAN+rVV10 single point, 17 runs (8 atoms, 144 k-points): 34 s to 2.1 min each on 4 vCPUs, summing to 27 min.", "r²SCAN+rVV10 single point, 48 runs (16 atoms, 72 k-points): 26 s to 1.7 min each on 16 vCPUs, summing to 47 min.", "r²SCAN DFPT permittivity and Born charges with their ground state (8 atoms, 96 k-points, 640-point k-mesh for the field's response in a reduced basis): 3.6 min on 16 vCPUs (Intel Xeon).", "phonopy, phonon spectrum and thermal properties from given force constants (8 atoms): 2 s on 4 vCPUs (AMD EPYC).", "phonopy, phonon density of states from given force constants (8 atoms): 1 s on 4 vCPUs (AMD EPYC).", "phonopy, phonon dispersion from given force constants (8 atoms): 1 s on 4 vCPUs (AMD EPYC).", "Together these used 15 vCPU-hours."]}}